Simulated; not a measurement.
{"material": "La2Rh3Si5", "space_group": "Ibam (72)", "method": "Plane-wave PAW DFT in our DFT code, on a perfect, fully ordered crystal, which may really be disordered, or stable only at another pressure or temperature. The main method, r²SCAN, relaxed it at 0 K within its space group, and searched its primitive cell for a lower electronic or magnetic state. Its Fermi surface is in r²SCAN, PBEsol, LAK (the meta-GGA of Lebeda, Aschebrock and Kümmel), HSE06 and r²SCAN with spin–orbit coupling, all from that structure and any moments, with no further search. Spin–orbit coupling is left out unless it's named. The interpolated bands were cut into sheets at a row of energies, for a thermal mean at 295 K, and Chambers's formula was summed over the electrons' semiclassical orbits on them, without magnetic breakdown. Except in any section on phonons, the scattering isn't calculated. Every state is assumed to have either the same mean free path λ or the same relaxation time, whose size then cancels from the weak-field Hall coefficient. In r²SCAN, PBEsol, LAK, HSE06 and r²SCAN with spin–orbit coupling the sheets are the program's coarser ones, since the run with the usual ones failed. The Hall tensors for assumed scattering in r²SCAN, PBEsol, LAK, HSE06 and r²SCAN with spin–orbit coupling, at 295 K, and any bands' parts of them, come instead from further runs, in which our own code summed the weak-field limit of Chambers's formula over the sheets' triangles, with no orbits. Those sheets were cut at the usual accuracy.", "definitions": "The Hall tensor R is that of E = (R B) × J, and is negative for electrons. Its mean is a third of its trace. The Hall density is 1/|eR|, from that mean, and counts the carriers only for a single round pocket. ρλ is the resistivity times an equal path, and its mean is that of the mean conductivity. The Hall mobility is the size of the mean R over the mean resistivity, so in an anisotropic metal it mixes directions. It's left out where the anisotropy is extreme, or puts it above the mobility for every choice of axes. The ballistic conductance is per area of the named plane. x lies along a, y in the plane of a and b, and z at right angles to both.", "tests": "Our tests, as shares of a Hall tensor's largest component (or of 0.5e-10 m³/C, if that is more), for assumed scattering: in the main method, finer meshes and sheets moved about 4,000 metals' tensors at 0 K by a median 0.3%, about one in 100 by over 10%, and the worst by 56%. Our own sum over the triangles stands in for the orbits where the usual sheets failed, where ρλ differs over tenfold between directions, or where the tensors at 0 and 295 K lie very far apart. In PBEsol, VASP with BoltzTraP2 repeated 131 cells of up to 8 atoms within a median 2.5% for equal paths and 5% for equal times, though a tenth were over about 20% off, and the worst 73%. The finer settings moved the mean transverse magnetoresistance at 100 T nm by a median 0.3% of itself and up to 20%, where it's over 0.001%. HSE06's k-mesh is twice as coarse as the others', and neither it nor the phonons' meshes were tested.", "lab_check": "Our Hall coefficients missed their lab check, which was fixed beforehand for equal paths. In 15 nonmagnetic compounds at room temperature, two of them silicides and none an aluminide, the main method's differed from the measured ones by a median 59%, with one sign wrong, and 5 of 14 elements' signs were wrong too. For equal times the compounds' differed by 57%, with no sign wrong. With the phonons' own scattering they differed by 39%, with no sign wrong, in the 14 that gave a value. Most of the measurements are of films or were read off figures, and three doubtful ones were left out. Other studies of three of our worst misses, which we looked for only afterwards, differ from those used by up to tenfold and lie nearer to ours, so these figures may overstate our errors up to twofold.", "doubts": ["Some of these results are doubtful; see the notes after them."], "with_the_phonons'_scattering": "Its phonons weren't calculated, so its stability is unchecked too.", "Hall_coefficient_at_295_K_for_assumed_scattering_1e-10_m3_C": {"r²SCAN": {"equal_mean_free_paths": {"field along a": -3.97, "field along b": -3.63, "field along c": -4.25, "mean": -3.95}, "equal_relaxation_times": {"field along a": -1.31, "field along b": -3.45, "field along c": -0.449, "mean": -1.74}}, "PBEsol": {"equal_mean_free_paths": {"field along a": -4.83, "field along b": -2.25, "field along c": -3.81, "mean": -3.63}, "equal_relaxation_times": {"field along a": -2.45, "field along b": -1.83, "field along c": 0.084, "mean": -1.4}}, "LAK": {"equal_mean_free_paths": {"field along a": -3.75, "field along b": -3.41, "field along c": -5.27, "mean": -4.14}, "equal_relaxation_times": {"field along a": -0.967, "field along b": -3.22, "field along c": -0.479, "mean": -1.55}}, "HSE06": {"equal_mean_free_paths": {"field along a": -2.17, "field along b": -5.56, "field along c": -4.25, "mean": -3.99}, "equal_relaxation_times": {"field along a": -1.84, "field along b": -4.64, "field along c": -0.945, "mean": -2.48}}, "r²SCAN with spin–orbit coupling": {"equal_mean_free_paths": {"field along a": -3.82, "field along b": -4.53, "field along c": -4.9, "mean": -4.42}, "equal_relaxation_times": {"field along a": -0.947, "field along b": -3.66, "field along c": -0.583, "mean": -1.73}}}, "its_mean_for_equal_paths": {"sign": "All 5 methods with a value have it negative, though they share that assumption.", "range_across_methods_1e-10_m3_C": 0.79, "as_percent_of_their_mean_size": 20.0}, "from_that_mean": {"r²SCAN": {"sign": "as of electrons", "Hall_density_1e22_per_cm3": 1.58, "Hall_density_per_atom": 0.277, "Hall_mobility_for_each_nm_of_path_cm2_V_s": 1.58}, "PBEsol": {"sign": "as of electrons", "Hall_density_1e22_per_cm3": 1.72, "Hall_density_per_atom": 0.301, "Hall_mobility_for_each_nm_of_path_cm2_V_s": 1.51}, "LAK": {"sign": "as of electrons", "Hall_density_1e22_per_cm3": 1.51, "Hall_density_per_atom": 0.264, "Hall_mobility_for_each_nm_of_path_cm2_V_s": 1.63}, "HSE06": {"sign": "as of electrons", "Hall_density_1e22_per_cm3": 1.56, "Hall_density_per_atom": 0.274, "Hall_mobility_for_each_nm_of_path_cm2_V_s": 1.6}, "r²SCAN with spin–orbit coupling": {"sign": "as of electrons", "Hall_density_1e22_per_cm3": 1.41, "Hall_density_per_atom": 0.248, "Hall_mobility_for_each_nm_of_path_cm2_V_s": 1.7}}, "by_band_in_r²SCAN_for_equal_paths": {"about": "The bands near the Fermi level, upwards in energy, but for those with next to no part. Two that a screw axis sticks together on a face of the zone count as one.", "bands": [{"percent_of_the_conductivity": 1.3, "part_of_the_mean_Hall_coefficient_1e-10_m3_C": 1.33}, {"percent_of_the_conductivity": 44.5, "part_of_the_mean_Hall_coefficient_1e-10_m3_C": 6.3}, {"percent_of_the_conductivity": 48.9, "part_of_the_mean_Hall_coefficient_1e-10_m3_C": -9.0}, {"percent_of_the_conductivity": 5.4, "part_of_the_mean_Hall_coefficient_1e-10_m3_C": -2.58}]}, "magnetoresistance": {"about": "The rise of the resistivity in a field, in % and to no finer than 0.001, for equal paths. It depends only on the field times the path. A mean is over fields and currents along x, y and z. These values have no lab check.", "transverse_mean": {"r²SCAN": {"100 T nm": 6.3, "1000 T nm": 120.0}, "PBEsol": {"100 T nm": 6.6, "1000 T nm": 120.0}, "LAK": {"100 T nm": 6.1, "1000 T nm": 110.0}, "HSE06": {"100 T nm": 5.7, "1000 T nm": 110.0}, "r²SCAN with spin–orbit coupling": {"100 T nm": 5.7, "1000 T nm": 110.0}}, "longitudinal_mean": {"r²SCAN": {"100 T nm": 3.2, "1000 T nm": 40.0}, "PBEsol": {"100 T nm": 3.3, "1000 T nm": 42.0}, "LAK": {"100 T nm": 3.1, "1000 T nm": 39.0}, "HSE06": {"100 T nm": 2.7, "1000 T nm": 34.0}, "r²SCAN with spin–orbit coupling": {"100 T nm": 2.7, "1000 T nm": 38.0}}, "in_r²SCAN_at_100_T_nm": {"field along x": {"current along x": 4.1, "current along y": 8.5, "current along z": 7.0}, "field along y": {"current along x": 6.9, "current along y": 2.9, "current along z": 5.3}, "field along z": {"current along x": 4.6, "current along y": 5.5, "current along z": 2.5}}}, "Fermi_surface": {"r²SCAN": {"rho_lambda_1e-16_ohm_m2": {"along a": 35.6, "along b": 25.2, "along c": 19.2, "mean": 25.0}, "mean_speed_1e5_m_s": 3.37, "ballistic_conductance_1e15_S_m2": {"(001)": 0.355, "(100)": 0.237, "(010)": 0.289, "(110)": 0.27, "(101)": 0.328, "(011)": 0.344, "(111)": 0.324}}, "PBEsol": {"rho_lambda_1e-16_ohm_m2": {"along a": 33.7, "along b": 24.0, "along c": 18.8, "mean": 24.1}, "mean_speed_1e5_m_s": 3.09, "ballistic_conductance_1e15_S_m2": {"(001)": 0.363, "(100)": 0.249, "(010)": 0.301, "(110)": 0.281, "(101)": 0.337, "(011)": 0.355, "(111)": 0.335}}, "LAK": {"rho_lambda_1e-16_ohm_m2": {"along a": 35.5, "along b": 25.1, "along c": 19.9, "mean": 25.4}, "mean_speed_1e5_m_s": 3.46, "ballistic_conductance_1e15_S_m2": {"(001)": 0.344, "(100)": 0.236, "(010)": 0.288, "(110)": 0.269, "(101)": 0.32, "(011)": 0.335, "(111)": 0.316}}, "HSE06": {"rho_lambda_1e-16_ohm_m2": {"along a": 34.8, "along b": 25.5, "along c": 19.2, "mean": 25.0}, "mean_speed_1e5_m_s": 4.22, "ballistic_conductance_1e15_S_m2": {"(001)": 0.354, "(100)": 0.238, "(010)": 0.285, "(110)": 0.271, "(101)": 0.329, "(011)": 0.342, "(111)": 0.324}}, "r²SCAN with spin–orbit coupling": {"rho_lambda_1e-16_ohm_m2": {"along a": 36.7, "along b": 26.1, "along c": 20.2, "mean": 26.0}, "mean_speed_1e5_m_s": 3.22, "ballistic_conductance_1e15_S_m2": {"(001)": 0.339, "(100)": 0.229, "(010)": 0.278, "(110)": 0.26, "(101)": 0.313, "(011)": 0.329, "(111)": 0.31}}}, "at_0_K": {"Hall_coefficient_1e-10_m3_C": {"r²SCAN": {"equal_mean_free_paths": {"field along a": -7.58, "field along b": -0.611, "field along c": -7.03, "mean": -5.08}, "equal_relaxation_times": {"field along a": -5.04, "field along b": -5.01, "field along c": -1.83, "mean": -3.96}}}, "largest_change_of_a_component_with_finer_meshes_and_sheets_in_r²SCAN": {"equal_mean_free_paths": {"1e-10_m3_C": 0.031, "percent_of_the_largest_component": 0.4}, "equal_relaxation_times": {"1e-10_m3_C": 0.02, "percent_of_the_largest_component": 0.4}}}, "copper_calculated_likewise": {"Hall_coefficient_at_295_K_1e-10_m3_C": {"with_the_phonons'_scattering": {"r²SCAN": -0.399, "PBEsol": -0.389, "RPBE": -0.477}, "equal_mean_free_paths": {"r²SCAN": -0.357, "PBEsol": -0.358, "LAK": -0.35, "HSE06": -0.375}, "equal_relaxation_times": {"r²SCAN": -0.452, "PBEsol": -0.453, "LAK": -0.444, "HSE06": -0.472}}, "transverse_magnetoresistance_at_100_T_nm_percent": {"r²SCAN": 0.027, "PBEsol": 0.027, "LAK": 0.027, "HSE06": 0.028}}, "structure_in_r²SCAN": {"conventional_cell": {"lengths_A": [10.0197, 11.9067, 5.8711], "angles_deg": [90.0, 90.0, 90.0]}, "primitive_vectors_A": [[-5.0099, 5.9533, 2.9356], [5.0099, -5.9533, 2.9356], [5.0099, 5.9533, -2.9356]], "fractional_sites": [["La", 0.3696, 0.2329, 0.6025], ["La", 0.6304, 0.7671, 0.3975], ["La", 0.8696, 0.2671, 0.1367], ["La", 0.1304, 0.7329, 0.8633], ["Rh", 0.25, 0.25, 0.0], ["Rh", 0.75, 0.75, 0.0], ["Rh", 0.6383, 0.1099, 0.7482], ["Rh", 0.3617, 0.8901, 0.2518], ["Rh", 0.1383, 0.3901, 0.5285], ["Rh", 0.8617, 0.6099, 0.4715], ["Si", 0.25, 0.75, 0.5], ["Si", 0.75, 0.25, 0.5], ["Si", 0.476, 0.25, 0.226], ["Si", 0.024, 0.25, 0.774], ["Si", 0.524, 0.75, 0.774], ["Si", 0.976, 0.75, 0.226], ["Si", 0.1075, 0.1493, 0.2567], ["Si", 0.8925, 0.8507, 0.7433], ["Si", 0.6075, 0.3507, 0.9582], ["Si", 0.3925, 0.6493, 0.0418]]}, "notes_on_the_results": {"doubts": ["In HSE06 the program warned of a possible lower state, with a gap or unpaired spins, though true metals can get that warning too. None was searched for.", "In r²SCAN its bands' parts of the mean Hall coefficient for equal paths nearly cancel, so unequal scattering could change even its sign."]}, "run_times": ["relaxation of the crystal in our DFT code, with no result as it ran out of memory: 1,094 s on 32 vCPUs (Intel Xeon).", "r²SCAN relaxation of the crystal, with a search for lower electronic states, in our DFT code (20 atoms): 117 s on one H100.", "r²SCAN Fermi sheets at 295 K, with their orbits in a magnetic field, in our DFT code, in which at least one calculation stopped for want of memory: 278 s on 16 vCPUs (AMD EPYC).", "r²SCAN Fermi sheets at 295 K, with their orbits in a magnetic field, in our DFT code (20 atoms): 423 s on 16 vCPUs (Intel Xeon).", "r²SCAN Fermi sheets at 0 K, with their orbits in a magnetic field, in our DFT code, 2 runs (20 atoms): 273 to 680 s each on 16 vCPUs (Intel Xeon).", "PBEsol Fermi sheets at 295 K, with their orbits in a magnetic field, in our DFT code, in which at least one calculation stopped for want of memory: 519 s on 16 vCPUs (Intel Xeon).", "PBEsol Fermi sheets at 295 K, with their orbits in a magnetic field, in our DFT code (20 atoms): 730 s on 16 vCPUs (Intel Xeon).", "LAK Fermi sheets at 295 K, with their orbits in a magnetic field, in our DFT code, in which at least one calculation stopped for want of memory: 1,901 s on 16 vCPUs (Intel Xeon).", "LAK Fermi sheets at 295 K, with their orbits in a magnetic field, in our DFT code (20 atoms): 228 s on 16 vCPUs (AMD EPYC).", "HSE06 Fermi sheets at 295 K, with their orbits in a magnetic field, in our DFT code, in which at least one calculation stopped for want of memory: 971 s on 16 vCPUs (Intel Xeon).", "HSE06 Fermi sheets at 295 K, with their orbits in a magnetic field, in our DFT code (20 atoms): 297 s on 16 vCPUs (AMD EPYC).", "r²SCAN with spin–orbit coupling Fermi sheets at 295 K, with their orbits in a magnetic field, in our DFT code, in which at least one calculation stopped for want of memory: 1,899 s on 16 vCPUs (Intel Xeon).", "r²SCAN with spin–orbit coupling Fermi sheets at 295 K, with their orbits in a magnetic field, in our DFT code (20 atoms): 437 s on 16 vCPUs (AMD EPYC).", "r²SCAN Fermi sheets at 295 K, for the sum over their triangles, in our DFT code, in which at least one calculation stopped for want of memory: 224 s on 16 vCPUs (Intel Xeon).", "r²SCAN Fermi sheets at 295 K, for the sum over their triangles, in our DFT code (20 atoms): 1,096 s on 32 vCPUs (Intel Xeon).", "PBEsol Fermi sheets at 295 K, for the sum over their triangles, in our DFT code, in which at least one calculation stopped for want of memory: 137 s on 16 vCPUs (AMD EPYC).", "PBEsol Fermi sheets at 295 K, for the sum over their triangles, in our DFT code (20 atoms): 1,246 s on 32 vCPUs (Intel Xeon).", "LAK Fermi sheets at 295 K, for the sum over their triangles, in our DFT code (20 atoms): 1,285 s on 16 vCPUs (AMD EPYC).", "HSE06 Fermi sheets at 295 K, for the sum over their triangles, in our DFT code (20 atoms): 2,973 s on 16 vCPUs (AMD EPYC).", "r²SCAN with spin–orbit coupling Fermi sheets at 295 K, for the sum over their triangles, in our DFT code, in which at least one calculation stopped for want of memory: 248 s on 16 vCPUs (AMD EPYC).", "r²SCAN with spin–orbit coupling Fermi sheets at 295 K, for the sum over their triangles, in our DFT code (20 atoms): 2,615 s on 32 vCPUs (AMD EPYC)."]}